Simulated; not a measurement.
{"material": "amorphous SiO₂/largely crystalline HfO₂ with an oxide layer of 50% Be and 50% In", "family": "dipole layers between amorphous silica and largely crystalline hafnia", "design": {"dopant": "Be", "codopant": "In", "share": 50}, "added_cations_1e14_per_cm2": {"Be": 3.63, "In": 3.63}, "method": "Learned potentials made this structure. NEP89 quenched the two films, and PET-MAD relaxed them, and then, with every mass set to 25 u, melted the middle of the stack at 5000 K, held it at 3200 K for 4.5 ps, cooled it to 1400 K in 9 ps and then to 100 K, and relaxed it. r²SCAN at 500 eV (PAW, Γ point, dipole correction) then relaxed it for up to 12 steps, towards 0.12 eV/Å. Atoms tagged 0 stayed where the potentials put them, and those tagged 2 moved as one body. The undoped stacks' and crystalline oxides' values were calculated beforehand in the DFT code, with the same PAW files. A threshold shift is the vacuum step of a blank, which is the same stack with a layer of HfO₂, less this stack's.", "check_against_measurements": "This method missed its check: for six elements, differences between mean shifts were 0.32 V off, where 0.25 was allowed and predicting no change gives 0.44. That supports a large change's direction, and not its size. The other quantities are unchecked. No measured shift was compared for Be. No measured shift was compared for In.", "limits": "There is no silicon channel, gate metal or fixed charge, and the layer was put at the interface by hand. The potentials have no explicit long-range electrostatics. PET-MAD's energies favour large dipoles more than r²SCAN's do, so it probably exaggerates differences between layers. The slab's free faces can set its gap. The melt's height is fixed by an assumed volume for each oxide, which the added thickness mostly repeats.", "note": "This is one small glass. Its step scatters from glass to glass by 0.6 to 1.2 V, depending on the layer, so only the mean of many is a prediction. A state's shares are as the DFT code divides it among the atoms, and another division would give other shares.", "zero_of_the_shifts": "The blank only adds HfO₂ to HfO₂, which should shift nothing, yet its vacuum step lies 0.26 ± 0.05 V from that of the stack with no layer, for an unknown cause. So the zero of these shifts is unsure by about that much, and those from the blank were mostly more negative than the measured ones. This layer's mean shift is negative from the blank and positive from the stack with no layer, so the calculation doesn't show which way it moves a threshold.", "threshold_shift_of_all_cells_V": {"mean": -0.078, "standard_error": 0.077, "cells": 125, "mean_from_the_stack_with_no_layer": 0.182}, "r2SCAN": {"vacuum_step_hafnia_less_silica_eV": -2.205, "slab_gap_eV": 3.512, "highest_filled_state_shares": {"O": 0.95, "Si": 0.03, "Hf": 0.0, "In": 0.0, "Be": 0.02}, "lowest_empty_state_shares": {"O": 0.5, "Si": 0.01, "Hf": 0.34, "In": 0.15, "Be": 0.0}, "threshold_shift_V": -0.181, "largest_force_left_eV_per_angstrom": 0.117, "dopants": {"Be": {"effective_coordination_number": 3.55, "oxygen_bond_angstrom": 1.619, "share_of_its_oxygens_on_Si": 0.57, "share_of_its_oxygens_on_Hf": 0.71}, "In": {"effective_coordination_number": 4.84, "oxygen_bond_angstrom": 2.117, "share_of_its_oxygens_on_Si": 0.3, "share_of_its_oxygens_on_Hf": 0.8}}, "Si_O_Si_bridges": 40, "oxygens_on_one_Si": 16, "O_O_bonds": 0}, "structure_from_the_learned_potentials": {"cell_angstrom": [10.5, 10.5, 28.0], "elements": "O Si Si Si O O O Si O O O Si Si O Si O Si Si Si O Si O O Si O O O Si Si O O O O O Si O O Si O O Si O O O O Si O O Si O O O O Si O Si O O O Si Si O O Si O O O O O O O O Hf O O Hf O O O O Hf O O Hf Hf O Hf O O O Hf O Hf O O O O O Hf O Hf O O O Hf O O Hf O O Hf Hf O O Hf O O O O Hf Hf O O O O Hf O Hf O O Hf O O O Hf O O O Hf O Hf O O Hf In O Be In Be Be O O Be O O In O O In O O O", "tags": "111000111110010001101110010110011100010110000011001010110000011100100001212122111212211222111112212121112212111121222211221111222212112222221121111111111111111111", "positions_angstrom": [[5.81, 3.506, 12.183], [4.889, 2.864, 11.051], [6.681, 6.957, 9.168], [1.159, 3.825, 5.991], [6.919, 7.622, 6.006], [6.469, 1.469, 6.228], [10.044, 4.364, 9.988], [2.927, 2.895, 13.177], [9.785, 1.942, 12.569], [7.779, 0.738, 11.203], [3.051, 8.037, 10.688], [8.874, 3.632, 6.316], [10.361, 4.846, 8.491], [5.437, 0.505, 13.294], [3.841, 4.795, 5.795], [1.033, 4.197, 7.577], [7.846, 0.888, 6.905], [7.269, 1.517, 9.875], [3.299, 9.522, 10.16], [4.77, 3.497, 5.396], [8.449, 4.461, 10.377], [10.076, 0.836, 10.235], [3.351, 9.273, 13.096], [8.081, 8.376, 6.89], [1.217, 0.791, 8.227], [1.556, 3.848, 12.918], [1.856, 8.238, 7.408], [4.798, 9.744, 12.495], [0.622, 10.435, 9.44], [8.982, 2.022, 6.61], [10.392, 9.069, 8.86], [8.642, 4.75, 12.029], [5.784, 7.211, 10.5], [6.278, 5.891, 12.772], [2.26, 1.358, 7.125], [3.602, 4.779, 7.394], [3.718, 9.927, 8.618], [9.345, 0.636, 11.677], [2.317, 4.683, 5.202], [7.869, 3.042, 9.937], [7.193, 3.34, 15.343], [7.567, 8.204, 8.45], [1.594, 2.268, 5.976], [10.159, 4.002, 5.365], [4.715, 6.122, 5.473], [6.066, 3.047, 6.279], [3.849, 6.634, 12.638], [5.686, 1.779, 10.116], [0.318, 7.854, 7.884], [0.245, 6.421, 8.657], [1.86, 10.23, 10.454], [8.157, 9.908, 6.349], [8.612, 3.337, 14.66], [4.162, 3.597, 8.336], [3.545, 2.288, 11.815], [5.341, 7.014, 12.071], [7.372, 3.883, 5.754], [3.384, 2.216, 7.937], [7.768, 0.681, 8.491], [3.17, 9.232, 7.242], [5.41, 7.195, 6.483], [4.233, 3.896, 9.917], [7.686, 5.748, 9.728], [6.06, 0.344, 14.777], [5.585, 6.609, 7.998], [2.811, 0.039, 6.348], [4.564, 10.142, 10.97], [9.612, 7.793, 6.763], [8.996, 4.578, 7.639], [4.389, 8.449, 6.551], [5.712, 3.369, 7.851], [7.249, 9.795, 14.829], [4.208, 0.045, 22.369], [6.412, 1.865, 15.345], [5.681, 0.046, 20.984], [2.723, 10.478, 18.655], [2.916, 8.802, 22.741], [8.201, 7.044, 20.79], [9.639, 9.745, 12.354], [2.467, 5.856, 15.942], [0.587, 8.987, 16.828], [8.204, 3.545, 20.791], [4.392, 9.424, 18.952], [4.209, 3.545, 22.372], [6.793, 5.298, 21.276], [1.457, 7.16, 12.997], [7.668, 7.864, 15.114], [5.676, 7.046, 20.982], [0.11, 1.795, 22.792], [0.109, 8.796, 22.795], [8.46, 3.509, 18.724], [7.235, 8.624, 19.135], [8.81, 7.09, 18.588], [7.031, 1.886, 19.175], [2.031, 5.259, 18.91], [2.955, 0.046, 20.784], [5.356, 8.794, 22.797], [1.571, 8.825, 19.175], [9.461, 3.545, 22.372], [1.099, 9.42, 14.92], [1.542, 5.3, 21.27], [1.671, 1.812, 19.244], [9.456, 9.099, 18.135], [1.308, 3.26, 17.28], [1.546, 1.797, 21.269], [0.425, 7.049, 20.979], [4.761, 10.332, 15.66], [6.796, 1.795, 21.277], [1.099, 0.392, 17.313], [0.403, 7.054, 17.554], [5.088, 8.897, 17.231], [9.986, 3.721, 13.288], [5.681, 3.546, 20.985], [7.082, 5.332, 19.022], [1.545, 8.798, 21.268], [0.43, 0.047, 20.978], [0.107, 5.297, 22.795], [5.354, 5.297, 22.798], [7.905, 6.665, 16.901], [2.894, 3.415, 18.57], [9.458, 7.046, 22.372], [8.207, 0.039, 20.791], [5.823, 7.424, 15.901], [6.176, 4.507, 14.939], [5.778, 8.46, 12.711], [8.094, 10.457, 18.69], [2.953, 3.548, 20.788], [9.463, 0.043, 22.371], [8.167, 5.298, 22.746], [8.17, 1.798, 22.747], [0.761, 5.17, 16.813], [2.913, 5.302, 22.741], [4.729, 6.899, 18.066], [0.325, 4.995, 14.806], [6.794, 8.796, 21.275], [2.949, 7.055, 20.786], [0.428, 3.548, 20.98], [2.917, 1.799, 22.74], [4.206, 7.048, 22.37], [5.357, 1.795, 22.798], [5.977, 5.633, 17.235], [3.792, 1.587, 17.947], [8.167, 8.795, 22.748], [2.313, 5.607, 13.982], [2.769, 7.2, 18.593], [9.505, 1.818, 18.313], [0.597, 1.783, 17.933], [2.831, 10.38, 14.806], [7.815, 5.931, 12.735], [5.48, 4.453, 13.39], [2.589, 1.82, 14.292], [9.663, 5.019, 18.305], [2.775, 7.807, 12.213], [8.528, 7.012, 13.514], [2.915, 8.952, 16.944], [10.376, 8.363, 13.576], [9.512, 8.403, 15.574], [7.305, 3.565, 16.985], [5.703, 2.007, 17.542], [4.696, 4.036, 17.732], [3.84, 4.176, 13.742], [6.561, 10.483, 17.416]]}, "structure_after_r2SCAN": {"cell_angstrom": [10.5, 10.5, 28.0], "elements": "O Si Si Si O O O Si O O O Si Si O Si O Si Si Si O Si O O Si O O O Si Si O O O O O Si O O Si O O Si O O O O Si O O Si O O O O Si O Si O O O Si Si O O Si O O O O O O O O Hf O O Hf O O O O Hf O O Hf Hf O Hf O O O Hf O Hf O O O O O Hf O Hf O O O Hf O O Hf O O Hf Hf O O Hf O O O O Hf Hf O O O O Hf O Hf O O Hf O O O Hf O O O Hf O Hf O O Hf In O Be In Be Be O O Be O O In O O In O O O", "tags": "111000111110010001101110010110011100010110000011001010110000011100100001212122111212211222111112212121112212111121222211221111222212112222221121111111111111111111", "positions_angstrom": [[5.831, 3.427, 12.123], [4.88, 2.809, 11.004], [6.687, 6.96, 9.148], [1.159, 3.825, 5.991], [6.919, 7.622, 6.006], [6.469, 1.469, 6.228], [10.033, 4.343, 9.98], [2.95, 2.861, 13.132], [9.794, 1.882, 12.543], [7.755, 0.757, 11.185], [3.011, 8.002, 10.61], [8.874, 3.632, 6.316], [10.361, 4.846, 8.491], [5.459, 0.476, 13.189], [3.841, 4.795, 5.795], [1.033, 4.197, 7.577], [7.846, 0.888, 6.905], [7.243, 1.505, 9.843], [3.279, 9.5, 10.136], [4.77, 3.497, 5.396], [8.424, 4.43, 10.324], [10.066, 0.853, 10.197], [3.356, 9.229, 13.034], [8.081, 8.376, 6.89], [1.217, 0.791, 8.227], [1.569, 3.785, 12.866], [1.856, 8.238, 7.408], [4.807, 9.695, 12.45], [0.619, 10.436, 9.431], [8.982, 2.022, 6.61], [10.392, 9.069, 8.86], [8.603, 4.665, 11.98], [5.788, 7.246, 10.466], [6.261, 5.832, 12.662], [2.26, 1.358, 7.125], [3.602, 4.779, 7.394], [3.718, 9.927, 8.618], [9.321, 0.612, 11.618], [2.317, 4.683, 5.202], [7.838, 3.032, 9.869], [7.212, 3.327, 15.213], [7.567, 8.204, 8.45], [1.594, 2.268, 5.976], [10.159, 4.002, 5.365], [4.715, 6.122, 5.473], [6.066, 3.047, 6.279], [3.847, 6.613, 12.559], [5.652, 1.73, 10.054], [0.318, 7.854, 7.884], [0.245, 6.421, 8.657], [1.855, 10.23, 10.453], [8.157, 9.908, 6.349], [8.662, 3.311, 14.601], [4.162, 3.597, 8.336], [3.544, 2.23, 11.773], [5.34, 6.99, 12.012], [7.372, 3.883, 5.754], [3.384, 2.216, 7.937], [7.768, 0.681, 8.491], [3.17, 9.232, 7.242], [5.41, 7.195, 6.483], [4.224, 3.884, 9.919], [7.678, 5.747, 9.721], [6.068, 0.331, 14.673], [5.585, 6.609, 7.998], [2.811, 0.039, 6.348], [4.581, 10.065, 10.926], [9.612, 7.793, 6.763], [8.996, 4.578, 7.639], [4.389, 8.449, 6.551], [5.712, 3.369, 7.851], [7.257, 9.779, 14.738], [4.157, 0.039, 22.156], [6.422, 1.866, 15.19], [5.629, 0.04, 20.772], [2.688, 10.466, 18.452], [2.864, 8.796, 22.529], [8.15, 7.038, 20.577], [9.59, 9.684, 12.23], [2.433, 5.868, 15.835], [0.536, 8.974, 16.643], [8.153, 3.539, 20.578], [4.345, 9.398, 18.776], [4.157, 3.539, 22.159], [6.741, 5.292, 21.063], [1.454, 7.111, 12.874], [7.638, 7.83, 14.929], [5.624, 7.04, 20.769], [0.058, 1.789, 22.58], [0.058, 8.79, 22.582], [8.448, 3.489, 18.544], [7.172, 8.623, 18.912], [8.766, 7.092, 18.39], [6.992, 1.884, 18.986], [1.969, 5.244, 18.714], [2.904, 0.04, 20.571], [5.305, 8.788, 22.584], [1.528, 8.816, 18.962], [9.409, 3.539, 22.16], [1.049, 9.383, 14.739], [1.491, 5.294, 21.057], [1.611, 1.798, 19.03], [9.405, 9.096, 17.935], [1.246, 3.246, 17.076], [1.494, 1.791, 21.056], [0.373, 7.042, 20.766], [4.76, 10.331, 15.54], [6.744, 1.789, 21.064], [1.076, 0.39, 17.082], [0.351, 7.052, 17.394], [5.105, 8.883, 17.084], [9.994, 3.678, 13.188], [5.629, 3.54, 20.772], [7.042, 5.313, 18.839], [1.493, 8.792, 21.055], [0.378, 0.041, 20.766], [0.056, 5.291, 22.582], [5.302, 5.291, 22.585], [7.875, 6.634, 16.714], [2.835, 3.403, 18.361], [9.407, 7.04, 22.159], [8.155, 0.033, 20.579], [5.797, 7.407, 15.745], [6.21, 4.509, 14.813], [5.789, 8.41, 12.707], [8.069, 10.467, 18.49], [2.902, 3.542, 20.575], [9.412, 0.037, 22.158], [8.116, 5.292, 22.533], [8.118, 1.792, 22.534], [0.706, 5.173, 16.658], [2.862, 5.296, 22.528], [4.703, 6.876, 17.903], [0.3, 5.018, 14.662], [6.743, 8.79, 21.062], [2.898, 7.049, 20.573], [0.377, 3.542, 20.767], [2.866, 1.792, 22.528], [4.154, 7.042, 22.157], [5.306, 1.789, 22.585], [5.942, 5.614, 17.055], [3.765, 1.585, 17.806], [8.116, 8.789, 22.535], [2.308, 5.588, 13.874], [2.732, 7.181, 18.364], [9.471, 1.796, 18.112], [0.562, 1.766, 17.712], [2.793, 10.343, 14.732], [7.793, 5.865, 12.62], [5.486, 4.424, 13.274], [2.667, 1.816, 14.289], [9.622, 5.015, 18.134], [2.763, 7.765, 12.126], [8.519, 6.965, 13.342], [2.906, 8.96, 16.742], [10.35, 8.29, 13.411], [9.475, 8.339, 15.409], [7.282, 3.548, 16.847], [5.662, 2.01, 17.358], [4.644, 4.019, 17.53], [3.857, 4.167, 13.645], [6.531, 10.51, 17.247]]}, "run_times": ["melt and quench of 2 cells with the learned potential PET-MAD, 64 runs (162 atoms): 2,107 to 5,176 s each on 4 vCPUs (AMD EPYC, Intel Xeon).", "r²SCAN relaxation, 128 runs (162 atoms): 114 to 849 s each on 16 vCPUs (AMD EPYC, Intel Xeon).", "HSE06 single point, 4 runs (162 atoms): 663 to 802 s each on 16 vCPUs (Intel Xeon)."]}